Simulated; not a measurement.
{"formula": "SmV2O6(IO3)", "space_group": "Pbcm", "property": "effective masses", "method": {"name": "r²SCAN without spin–orbit coupling or phonons, as the bare bands' conductivity masses, averaged over each edge's carriers at 300 K", "program": "Our DFT code and BoltzTraP2 26.3.1"}, "notes": ["A carrier's mass is the harmonic mean over directions.", "The distance to the next band is the least at one k-point, among the states within 0.1 eV of the edge.", "Real 4f levels, which are left out, can lie within the gap, and then take the place of a band edge.", "Values are capped at 50 mₑ. A heavier mass is only rough, and the interpolation's noise can make it far too light.", "Coordinates of k are in the reciprocal axes of the conventional cell.", "The remaining notes are on the crystal's structure and ground state.", "Sm is calculated as trivalent, with its 4f electrons held in the core, so their moment and levels are left out. Its PAW file is pslibrary's, regenerated with an added f projector that was set by agreement with VASP.", "Sm's empty 4f level may really lie below the conduction band, and narrow the gap.", "The gap in r²SCAN is usually too narrow, unless a real 4f level lies inside it.", "The ground state's values with spin–orbit coupling are our DFT code's without it, plus the changes that VASP finds in r²SCAN, since our DFT code can't add it with our PAW files that hold 4f electrons in the core."], "caution": "Some of these results are doubtful; see the notes after them.", "values": {"electron_mass_mₑ": 4.9, "electron_masses_by_direction_mₑ": {"along c": 1.8, "along a": 34, "along b": "over 50"}, "electron_density_of_states_mass_mₑ": 11, "effective_density_of_conduction_states_at_300_K_per_cm3": 9.8e+20, "conduction_bottom_at": "near k = (0, 0, 0.38)", "distance_to_the_next_conduction_band_eV": 0.0, "hole_mass_mₑ": 5.6, "hole_masses_by_direction_mₑ": {"along b": 2.6, "along c": 12, "along a": 14}, "hole_density_of_states_mass_mₑ": 6.6, "effective_density_of_valence_states_at_300_K_per_cm3": 4.2e+20, "valence_top_at": "Γ", "distance_to_the_next_valence_band_eV": 0.0}, "structure": {"cell": {"a": 6.976, "b": 14.339, "c": 7.181}, "sites": [["Sm", "4d", 0.1482, 0.0468, 0.25], ["V", "4c", 0.461, 0.25, 0], ["V", "4d", 0.1796, 0.7715, 0.25], ["I", "4d", 0.2974, 0.4457, 0.25], ["O", "4c", 0.7388, 0.25, 0], ["O", "4d", 0.0099, 0.6929, 0.25], ["O", "4d", 0.0811, 0.876, 0.25], ["O", "4d", 0.4724, 0.0009, 0.25], ["O", "4d", 0.4704, 0.7801, 0.25], ["O", "8e", 0.1732, 0.5125, 0.069], ["O", "8e", 0.3264, 0.1578, 0.0462]], "relaxed_in": "r²SCAN", "starting_structure": "a measured one from the Crystallography Open Database"}, "ground_state": {"method": "r²SCAN", "program": "our DFT code", "energy_above_hull_meV_per_atom": 6, "magnetic_order_without_4f_moments": "none"}, "notes_on_the_results": {"notes": ["Electrons, whose edge lies at a point near k = (0, 0, 0.38): 1.77 mₑ along c, 34.1 along a and 66 along b, with a harmonic mean of 4.93. Their density-of-states mass, with all bands and valleys, is 11.5 mₑ. At the edge's own wavevector, the next band lies 0.02 eV higher. Among the states within 0.1 eV of the edge, that vertical distance falls to zero.", "A check of the slopes at some points suggests that the interpolation makes the holes about 10% too heavy."], "on_the_method": {"known_error": "We have no test on bands as narrow as its electrons' and holes', whose masses depend strongly on the functional, and whose real carriers often hop as small polarons."}}, "run_times": {"this_property": ["Our DFT code, r²SCAN single point with band energies, 7 runs (52 atoms, 18 k-points): from 11 s (bands at 1 k-point) to 3.1 min (bands at 320 k-points) on 16 vCPUs (AMD EPYC), summing to 11 min.", "BoltzTraP2, band interpolation and Boltzmann transport (52 atoms, 17 bands, 604 irreducible k-points): 9 s on 4 vCPUs (AMD EPYC).", "Together these used 3.0 vCPU-hours."]}}